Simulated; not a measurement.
{"formula": "Ca2NiTiO6", "space_group": "R-3", "property": "band gap under pressure", "method": {"name": "r²SCAN+U (U = 2.4 eV on Ni and 1.4 eV on Ti), from cells of slightly less and more volume with the shape and atoms relaxed, at 0 K", "program": "dft", "known_error": "In our tests of r²SCAN on nine mostly stiff crystals without moments, the gap's dE/d ln V was on average 1.0 eV from the measured one and its dE/dP 7 meV per GPa, though a soft crystal's error per GPa can be many times that."}, "notes": ["The remaining notes are on the crystal's structure and ground state.", "In a compound of low-spin Fe, Co or Ni without moments, the gap in r²SCAN+U can be too wide as well as too narrow."], "caution": "Some of these results are doubtful; see the notes after them.", "structure": {"cell": {"a": 5.331, "c": 12.808}, "sites": [["Ca", "6c", 0, 0, 0.2479], ["Ni", "3a", 0, 0, 0], ["Ti", "3b", 0, 0, 0.5], ["O", "18f", 0.008, 0.442, 0.7489]], "relaxed_in": "r²SCAN+U (U = 2.4 eV on Ni and 1.4 eV on Ti)", "starting_structure": "a calculated one from the Alexandria database"}, "values": {"gap_slope_with_pressure_meV_per_GPa": 18.7, "gap_slope_with_log_volume_eV": -3.59, "least_direct_gap_slope_with_log_volume_eV": -3.59, "hydrostatic_bulk_modulus_GPa": 192}, "ground_state": {"method": "r²SCAN+U", "program": "dft", "energy_above_hull_meV_per_atom": 52, "band_gap_eV": 1.09, "magnetic_order": "none"}, "notes_on_the_results": {"notes": ["With 2% less and more volume (steps of 0.02 in ln V), and the shape and atoms relaxed, the pressure changes by +4.01 and −3.67 GPa, which is a bulk modulus of 192 GPa. Each 1% of volume changes a by 0.30% and c by 0.39%.", "The r²SCAN+U gap changes by +73 meV when squeezed and by −71 meV when stretched, so dE/d ln V is −3.59 eV and dE/dP is 18.7 meV per GPa.", "The gap stays direct, so the least direct gap has nearly the same slope.", "Its elastic constants didn't settle whether the structure is mechanically stable, and these results are for it with its symmetry kept."]}, "run_times": {"this_property": ["r²SCAN+U relaxation in a fixed cell, 5 runs (10 atoms, 7×7×7 k-mesh): from 5 s (2 steps) to 9 s (4 steps) on 16 vCPUs, summing to 36 s.", "r²SCAN+U single point with band energies, 3 runs (10 atoms, 7×7×7 k-mesh, bands at 41 k-points): 15 to 16 s each on 4 vCPUs (Intel Xeon), summing to 46 s.", "Together these used 13 vCPU-minutes."]}}